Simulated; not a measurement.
{"formula": "Ni4Ag2Si7", "space_group": "C2/m", "property": "relaxed structure and formation energy", "method": {"name": "r²SCAN", "program": "dft", "known_error": "On alloys and other crystals with few anions or none in our tests, it missed measured formation enthalpies by 0.05 eV per atom and volumes by 1.5% on average. Its competing phases and elements may have used any of our builds. Put on one zero, their energies agreed within 0.13 meV per atom in nine of ten, but about one magnetic run in fifty ended in another state."}, "notes": ["A learned potential took the relaxation's first steps, and DFT finished it. No distortion of lower symmetry was looked for, except any that an order of spins or orbitals brings, so the crystal may be unstable against one.", "The hull is built from a list of measured and predicted phases of these elements, in the same method. Most of those were relaxed by a learned potential and then loosely by DFT, which in a few left the potential's cell as it was.", "In our tests the cohesive energies of 22 transition metals missed by 0.4 eV per atom on average, and a compound carries its elements' errors in proportion.", "The states at the Fermi level are averaged over about 0.1 eV.", "A label such as Ni1 counts that element's sites, in the structure's order.", "The formation energy is relative to ferromagnetic fcc Ni, fcc Ag and diamond Si.", "Our list of phases has no other structure of this formula, so none was compared."], "structure": {"cell": {"a": 12.748, "b": 3.757, "c": 7.993, "beta": 109.94}, "sites": [["Ni", "4i", 0.1541, 0, 0.5867], ["Ni", "4i", 0.4926, 0, 0.8338], ["Ag", "4i", 0.3041, 0, 0.9101], ["Si", "2a", 0, 0, 0], ["Si", "4i", 0.0053, 0, 0.3324], ["Si", "4i", 0.3337, 0, 0.5749], ["Si", "4i", 0.3513, 0, 0.2499]], "relaxed_in": "r²SCAN", "before_relaxation": {"source": "a guess, made by putting other elements into another crystal's structure, and relaxing or resizing it with learned potentials", "space_group": "C2/m", "cell": {"a": 12.785, "b": 3.759, "c": 7.977, "beta": 110.09}, "sites": [["Ni", "4i", 0.1545, 0, 0.5892], ["Ni", "4i", 0.4924, 0, 0.8336], ["Ag", "4i", 0.3041, 0, 0.9113], ["Si", "2a", 0, 0, 0], ["Si", "4i", 0.0059, 0, 0.3328], ["Si", "4i", 0.3326, 0, 0.5741], ["Si", "4i", 0.3527, 0, 0.2502]]}}, "values": {"formation_energy_eV_per_atom": -0.281, "energy_above_hull_meV_per_atom": 36, "cohesive_energy_eV_per_atom": 4.67, "band_gap_eV": 0.0, "states_at_fermi_level_per_eV_per_atom": 0.15, "unenhanced_sommerfeld_coefficient_mJ_per_K2_per_mol_of_atoms": 0.34, "density_g_per_cm3": 5.97, "volume_Å3_per_atom": 13.84, "magnetic_order": "none", "dimensions_of_bonding": 3, "is_polar": false, "nearest_neighbours_Å": {"Ni–Si": 2.26, "Ag–Si": 2.57}, "neighbours": {"Ni1": "7 Si at 2.26 to 2.33 Å and 1 Ag at 2.64 Å", "Ni2": "6 Si (2 at 2.28, 3 at 2.31 and 1 at 2.35 Å), 1 Ni at 2.60 Å and 2 Ag at 2.67 and 2.70 Å", "Ag": "6 Si at 2.57 to 3.01 Å, 3 Ni (1 at 2.64, 1 at 2.67 and 1 at 2.70 Å) and 2 Ag at 2.97 Å", "Si1": "4 Ni at 2.28 Å, 2 Si at 2.64 Å and 4 Ag at 3.01 Å", "Si2": "4 Ni (1 at 2.26, 2 at 2.31 and 1 at 2.33 Å) and 6 Si at 2.63 to 2.73 Å", "Si3": "4 Ni (2 at 2.31, 1 at 2.32 and 1 at 2.35 Å), 5 Si (1 at 2.68, 2 at 2.69 and 2 at 2.79 Å) and 1 Ag at 2.83 Å", "Si4": "3 Ni (2 at 2.30 and 1 at 2.31 Å), 3 Ag (1 at 2.57 and 2 at 2.71 Å) and 3 Si (2 at 2.63 and 1 at 2.68 Å)"}, "lowest_mixture_of_other_formulas": [{"formula": "NiSi2", "space_group": "Fm-3m", "share_of_atoms": 0.692, "formation_energy_eV_per_atom": -0.351, "structure_is_from": "the Materials Project"}, {"formula": "NiSi", "space_group": "Pnma", "share_of_atoms": 0.154, "formation_energy_eV_per_atom": -0.475, "structure_is_from": "the Materials Project"}, {"formula": "Ag", "share_of_atoms": 0.154}], "energy_above_that_mixture_meV_per_atom": 36}, "notes_on_the_results": {"notes": ["The relaxed crystal is itself among the listed phases, one built by analogy with a form of Ni₄Au₂Si₇.", "No lower state came from starting with parallel spins."]}, "run_times": {"relaxation_and_ground_state": ["The learned potential PET-OMat, first guess at the structure, which DFT may not use (13 atoms): 11 s on 4 vCPUs (AMD EPYC).", "r²SCAN single point, 2 runs (13 atoms): 16 s (60 k-points, spin-polarised) and 16 s (200 k-points, light settings) on 4 vCPUs (AMD EPYC).", "r²SCAN single point, 3 runs (13 atoms): from 9 s (200 k-points, spin-polarised, light settings) to 13 s (525 k-points) on 16 vCPUs (AMD EPYC), summing to 32 s.", "r²SCAN relaxation (13 atoms, 225 k-points, 5 steps): 12 s on 16 vCPUs (AMD EPYC).", "r²SCAN single point with band energies (13 atoms, 288 k-points, bands at 314 k-points): 13 s on 16 vCPUs (AMD EPYC).", "Together these used 18 vCPU-minutes."]}}